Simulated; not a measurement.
{"formula": "RbBr", "space_group": "Fm-3m", "property": "a first look at the mean thermal expansion and, from orthorhombic up, each axis's", "method": {"name": "quasi-harmonic phonons in a learned potential, starting from the crystal as relaxed in r²SCAN+rVV10", "program": "the learned potential PET-MAD", "settings": {"potential": "PET-MAD"}, "run_in": "PET-MAD", "by_quantity": ["bulk modulus: PET-MAD, Reuss's bound at 300 K, on a structure that the potential relaxed and DFT didn't", "Grüneisen parameter, linear thermal expansion: PET-MAD, quasi-harmonic to first order, on a structure that the potential relaxed and DFT didn't, at 300 K", "heat capacity: PET-MAD, quasi-harmonic to first order, at constant pressure, on a structure that the potential relaxed and DFT didn't, at 300 K"], "in_general": "The potential, not DFT, relaxes the crystal, whose phonons are calculated with it pulled and pushed. Grüneisen's relation gives the expansion, at the volume of 0 K. A potential's phonons can change erratically with strain. Which axis expands most is often wrong. The potential gives the forces and stresses. Our own scripts relax the crystal and take its compliance and force constants by finite differences, phonopy interpolates those, and the scripts sum over the modes.", "caveats": ["This first-order formula was chosen here over the full quasi-harmonic one because it matched measured expansions better, and this crystal may have been among those compared."]}, "structure": {"cell": {"a": 6.847}, "sites": [["Rb", "4a", 0, 0, 0], ["Br", "4b", 0.5, 0.5, 0.5]], "relaxed_in": "r²SCAN+rVV10", "starting_structure": "a measured one from the Crystallography Open Database"}, "values": {"mean_linear_thermal_expansion_at_300_K_by_a_learned_potential_in_10⁻⁶/K": 31.1, "mean_linear_thermal_expansion_from_300_to_1000_K_by_a_learned_potential_in_10⁻⁶/K": null, "mean_Grüneisen_parameter_at_300_K_by_a_learned_potential": 1.17, "thermal_pressure_coefficient_at_300_K_by_a_learned_potential_in_MPa/K": 1.14, "Reuss_bulk_modulus_at_300_K_by_a_learned_potential_in_GPa": "11.1 (and 12.5 at 0 K without vibrations)", "heat_capacity_at_constant_pressure_at_300_K_by_a_learned_potential_in_J/(K·mol_of_atoms)": 25.5, "thermal_expansion_along_a_at_300_K_by_a_learned_potential_in_10⁻⁶/K": 31.1, "thermal_expansion_along_b_at_300_K_by_a_learned_potential_in_10⁻⁶/K": 31.1, "thermal_expansion_along_c_at_300_K_by_a_learned_potential_in_10⁻⁶/K": 31.1}, "notes_on_the_results": {"notes": ["Thermal expansion, quasi-harmonic to first order, in the learned potential PET-MAD, which learned r²SCAN. The potential itself relaxed the crystal, to 41.67 Å³ per atom, and every value here is for that structure, which DFT didn't relax. The phonons are on a dense mesh, with the crystal pulled and pushed a little. It leaves out electrons, spins, defects, melting and other changes of phase, and any anharmonicity beyond the modes' shift with strain.", "At 300 K the mean linear coefficient is 31.1 × 10⁻⁶/K. The mean coefficient is 28.0 at 100 K, 30.6 at 200 K, 31.2 at 400 K and 31.3 at 500 K. By 700 K its mean length has changed by over 1.7%, beyond which this first-order theory isn't trusted. At face value, and if the crystal stays solid, it gives an average of 31.3 from 300 to 1000 K, which isn't counted as a result. The modes and the stiffness are kept as at 0 K, so a real crystal's coefficient usually rises further when hot.", "At 300 K the coefficient is the mean Grüneisen parameter, 1.17, times the heat capacity, 0.98 J/(K cm³), over three times the bulk modulus, 12.2 GPa by Reuss's bound, all at the volume that zero-point motion gives at 0 K. The first two multiply to the thermal pressure coefficient, by which the pressure rises at fixed volume: 1.14 MPa/K.", "The lowest third of the modes, at 44 cm⁻¹ on average and with 53% of their kinetic energy on Rb, have a Grüneisen parameter of 0.18, and add 1.6 × 10⁻⁶/K to the mean coefficient. For the middle third (73 cm⁻¹, 55% on Br) those are 1.58 and 14.0, and for the highest (93 cm⁻¹, 53% on Rb) 1.76 and 15.5.", "Zero-point motion changes the static crystal's volume by +0.55%, and warming to 300 K by a further +2.34%. That takes the bulk modulus from the static crystal's 12.5 GPa to 11.1. The heat capacity at 300 K is 24.7 J/(K·mol of atoms) at constant volume, and 25.5 at constant pressure."]}, "run_times": {"this_calculation": ["The learned potential PET-MAD, relaxation (2 atoms): 10 s on 4 vCPUs (AMD EPYC).", "The learned potential PET-MAD, relaxation, and quasi-harmonic phonons in supercells (2-atom unit cell): 26 s on 4 vCPUs (AMD EPYC).", "Together these used 2.4 vCPU-minutes."]}}